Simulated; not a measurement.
{"step": "Ni(CH3N(CH2)CH2CH(CH3)O)* → Ni* + CH3N(CH2)CH2CH(CH3)O*", "face": "δ-Ni₂Si(100)", "about": "Part of a network of reactions for the thermal atomic layer deposition of Ni2Si on itself. The slab was cut from the crystal at rev-vdW-DF2's lattice (a = 5.016, b = 3.715, c = 7.040 Å), and is 6.9 Å thick, with its lowest 44% of atoms held and Ni outermost. In rev-vdW-DF2 it had the lowest surface energy, by only 1 to 3%, of 57 endings of 9 low-index faces that aren't polar, each in its smallest cell, at chemical potentials midway between those of the film's equilibria with its two neighbouring solids. In rev-vdW-DF2's tests of this slab with Cl, CO and an adatom, a finer k-mesh than the energies' moved an energy of adsorption by up to 0.007 eV (0.5%), a wider cell (where the site was the same) by 0.009 eV (0.7%), and more held layers by 0.07 eV (5.0%), where the percentages are of those energies' mean size. The film is taken to be this form of the crystal, though it may grow in another, or be amorphous.", "method": "Plane-wave PAW DFT in our DFT code. rev-vdW-DF2 made the structures and vibrations, from starts that learned potentials proposed, and r²SCAN+rVV10, optB88-vdW and RPBE are single points on those structures. optB88-vdW is close kin to rev-vdW-DF2, so their agreement shows little, and RPBE has no dispersion, so it binds large fragments too weakly. A star marks what is adsorbed. Each fragment is alone in its cell on a clean face, where a film that grows is crowded and rough. Energies are electronic, with no zero-point energy unless they say so. The slab is Ni48Si24, with its lowest 32 atoms held, in a cell of 1.05 nm² by 25 Å, with a dipole correction. Its k-mesh is 2×2 shifted for structures and 3×3 for energies, which are extrapolated from a Gaussian smearing of 0.2 eV. Each energy had a search for lower electronic states. rev-vdW-DF2's also tested for a magnet, and the other methods have spin only where it found one. Wavenumbers are with the slab held still, so by the reduced mass the stretch of a bond to one of its atoms is too low, by up to about half where that atom is much the lighter. Reactants and products are each at their lowest found, and apart, from runs that aren't among those timed here. Atoms count as bonded within 1.22 times the sum of their covalent radii plus 0.1 Å, and hollows of different stacking aren't told apart.", "search": "The learned potential PET-MAD began 64 scans, and refined the lowest. Another learned potential climbed from 32 copies of the lowest tops. DFT tried 3 of the lowest paths, and a lower one may exist. Moves between sites and conformers are taken to be faster than the step. One calculator jumped between all these structures, which is the likely cause of any warning on its trajectory's energy.", "known_errors": ["Against 15 barriers of small molecules on Ru, Rh, Ir and NiAl, derived from measurements (three are those of functionals that match molecular beams, one of them RPBE), the mean absolute error was 0.41 eV (46% of the mean size) in rev-vdW-DF2, 0.50 (55%) in r²SCAN+rVV10, 0.35 (39%) in optB88-vdW and 0.16 (18%) in RPBE. On average rev-vdW-DF2 put the 7 from the gas 0.56 eV (77%) too low, the 5 splittings on the surface 0.29 eV (31%) too low and the 3 recombinations 0.28 eV (22%) too high. In rev-vdW-DF2, 29 differences between them of over 0.2 eV (0.87 on average) were 58% off, and 86% had the right sign. So rev-vdW-DF2 missed our pass mark (0.2 eV and 25%, with differences under 50% off and 85% right in sign). RPBE met it. Trends between faces are barely tested. No measured case had a halogen, a precursor or a large ligand, or was on Mo or a silicide.", "In all 26 whole reactions that were checked against tabulated enthalpies (of metal halides, carbonyls and RuO₄), all four methods put the way from the gaseous precursor to the film too far uphill, by a mean 1.6 to 1.9 eV a molecule (47% to 57% of the mean size). Their spread doesn't show this error, and how it's shared among the steps is unknown.", "A random 162 steps were searched again on PET-MAD alone, about three times as hard and from another seed. In rev-vdW-DF2 its top was over 0.1 eV lower (about 14% of a typical barrier) in 24, and that much higher in 11. Only 10 of the lower ones were converged saddles that lead to the products, and those were at most 0.5 eV lower.", "As a test of the program alone, VASP made r²SCAN+rVV10 single points on the same structures for 1099 steps of smaller fragments without spin. Its barriers differed from our DFT code's by a mean 0.004 eV (0.6% of their mean size), and by at most 0.03."], "outcome": "The top is a saddle that was converged on DFT's forces, with a negative curvature along its mode. DFT relaxations from its two sides gave the structures before and after it. Those could stop at 0.05 eV/Å, so either may be a shelf and no true minimum. It's the highest point of a path of several stages, not all of which DFT followed.", "top_above_the_reactants_eV": {"rev-vdW-DF2": 0.96, "r²SCAN+rVV10": 1.06, "optB88-vdW": 1.02, "RPBE": 0.98, "range": "0.10 eV, 10% of their mean size (0.10 eV without RPBE)"}, "reaction_energy_eV": {"rev-vdW-DF2": -0.24, "r²SCAN+rVV10": -0.22, "optB88-vdW": -0.26, "RPBE": -0.2, "range": "0.06 eV, 26% of their mean size (0.04 eV without RPBE)", "signs": "agree"}, "rates": {"about": "By transition-state theory, at kT/h over the highest in free energy of the top and the two sides, with no tunnelling, diffusion or count of equivalent paths. Where two fragments meet, a constant is per site, and is to be multiplied by both coverages. The adsorbate's atoms vibrate harmonically on a rigid slab, with imaginary modes and those under 50 cm⁻¹ raised to that, which understates the entropy of what is loosely bound.", "°C": [200, 300, 400], "forward": {"rev-vdW-DF2_zero_point_change_to_the_top_eV": -0.11, "rev-vdW-DF2_prefactor_over_the_top_at_300_°C_per_s": "9.1e+12", "log10_rate_constant_per_s": {"rev-vdW-DF2": [3.9, 5.5, 6.6], "r²SCAN+rVV10": [2.9, 4.7, 5.9], "optB88-vdW": [3.2, 5.0, 6.2], "RPBE": [3.7, 5.3, 6.5], "range": [1.0, 0.8, 0.7], "range_without_RPBE": [1.0, 0.8, 0.7]}}, "backward": {"rev-vdW-DF2_zero_point_change_to_the_top_eV": -0.12, "rev-vdW-DF2_prefactor_over_the_top_at_300_°C_per_s": "2.0e+13", "log10_rate_constant_per_s": {"rev-vdW-DF2": [1.7, 3.8, 5.2], "r²SCAN+rVV10": [0.9, 3.1, 4.7], "optB88-vdW": [0.9, 3.1, 4.7], "RPBE": [1.9, 3.9, 5.4], "range": [1.0, 0.8, 0.7], "range_without_RPBE": [0.8, 0.7, 0.5]}}}, "in_rev-vdW-DF2": {"apart": {"Ni(CH3N(CH2)CH2CH(CH3)O)*": "Ni to 3 Ni and 3 Si; O to 1 Ni and 1 Si", "Ni*": "Ni to 4 Ni and 3 Si", "CH3N(CH2)CH2CH(CH3)O*": "C to 1 Ni; N to 1 Ni; O to 1 Ni and 1 Si"}, "along_the_path": {"before": {"eV_against_the_top_on_the_structures_mesh": -0.68, "parting_Ni1–N5_Å": 2.0, "bonded": "Ni to 4 Ni and 3 Si; C to 1 Ni; O to 1 Ni and 1 Si"}, "top": {"eV_against_the_top_on_the_structures_mesh": 0.0, "parting_Ni1–N5_Å": 3.0, "bonded": "Ni to 4 Ni and 3 Si; C to 2 Ni; O to 1 Ni and 1 Si"}, "after": {"eV_against_the_top_on_the_structures_mesh": -0.01, "parting_Ni1–N5_Å": 3.16, "bonded": "Ni to 4 Ni and 3 Si; C to 1 Ni; O to 1 Ni and 1 Si"}}, "at_the_top": {"bonds_to_the_slab_Å": {"Ni1–Si(s)": [2.25, 2.39, 2.74], "Ni1–Ni(s)": [2.33, 2.44, 2.53, 2.62], "C2–Ni(s)": [2.06, 2.31], "O19–Si(s)": [1.81], "O19–Ni(s)": [2.08]}, "own_bonds_Å": {"C2–H4": 1.15, "C2–N5": 1.41, "N5–C6": 1.45, "N5–C10": 1.45, "C10–C13": 1.55, "C13–C15": 1.52, "C13–O19": 1.44}, "bader_charge_e": -0.87, "bader_charges_e": {"Ni1": -0.1, "C2": 0.21, "N5": -1.04, "C6": 0.34, "C10": 0.37, "C13": 0.47, "C15": 0.02, "O19": -1.25}, "work_function_eV": {"clean": 4.95, "with_it": 3.66}, "d_band_centre_of_the_bonded_atoms_when_clean_eV": -1.58, "largest_move_of_a_slab_atom_Å": 0.34, "wavenumbers_cm-1": "127i 67 74 86 113 136 148 156 173 182 211 225 270 317 339 369 446 478 492 565 673 800 829 886 899 1017 1036 1064 1073 1096 1101 1182 1199 1236 1274 1295 1318 1352 1354 1369 1399 1411 1422 1426 1435 1447 2417 2534 2855 2913 2925 2935 2964 2969 3000 3003 3013", "structure_Å": "Ni1 0.00 0.00 0.32; C2 -3.16 0.18 1.55; H3 -3.71 1.13 1.67; H4 -3.89 -0.67 1.78; N5 -2.09 0.14 2.47; C6 -1.53 -1.13 2.90; H7 -2.18 -1.95 2.58; H8 -0.53 -1.33 2.47; H9 -1.44 -1.14 4.00; C10 -1.54 1.36 3.02; H11 -2.31 2.15 2.99; H12 -1.28 1.16 4.07; C13 -0.28 1.93 2.32; H14 0.34 1.06 1.92; C15 0.60 2.72 3.27; H16 0.03 3.57 3.68; H17 0.96 2.09 4.10; H18 1.47 3.12 2.73; O19 -0.65 2.78 1.23; Ni(s) -0.41 -0.11 -1.97; Ni(s) 1.33 1.64 -1.23; Si(s) -1.83 -1.78 -0.69; Si(s) -0.85 2.10 -0.43; Si(s) 2.02 -0.52 -0.53; Ni(s) -2.40 0.40 -0.36; Ni(s) 0.38 -2.17 -0.74; Ni(s) -4.05 -1.37 0.10; Ni(s) 0.78 3.77 0.08"}}, "run_times": ["a search for a fragment's poses with the learned potential PET-MAD (91 atoms): 1,118 s on 16 vCPUs (Intel Xeon).", "a search for a step's saddles with the learned potential PET-MAD (91 atoms): 3,961 s on 16 vCPUs (AMD EPYC).", "rev-vdW-DF2 search for a saddle and its ends in our DFT code, with the learned potential PET-MAD choosing the steps, 2 runs (91 atoms): 742 to 1,767 s each on 16 vCPUs (AMD EPYC).", "rev-vdW-DF2 relaxation of a slab in our DFT code (72 atoms): 23 s on 16 vCPUs (AMD EPYC).", "rev-vdW-DF2 single point on a slab in our DFT code, with a search for lower electronic states, 3 runs (72 to 91 atoms): 17 to 808 s each on 16 vCPUs (AMD EPYC, Intel Xeon).", "r²SCAN+rVV10 single point on a slab in our DFT code, with a search for lower electronic states, 2 runs (72 to 91 atoms): 100 to 735 s each on 16 vCPUs (AMD EPYC, Intel Xeon).", "optB88-vdW single point on a slab in our DFT code, with a search for lower electronic states, 2 runs (72 to 91 atoms): 37 to 47 s each on 16 vCPUs (AMD EPYC).", "RPBE single point on a slab in our DFT code, with a search for lower electronic states, 2 runs (72 to 91 atoms): 30 to 118 s each on 16 vCPUs (AMD EPYC, Intel Xeon).", "searches for saddles and their ends with a learned potential, and not DFT (91 atoms): 40 s on one shared H100.", "rev-vdW-DF2 force constants of an adsorbate by finite differences in our DFT code, 4 runs (91 atoms): 370 to 675 s each on 16 vCPUs (AMD EPYC, Intel Xeon)."]}